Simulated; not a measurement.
{"formula": "V12Zn3Al", "space_group": "Pmmm", "property": "orbital make-up of the electronic states", "method": {"name": "r²SCAN, with Löwdin's projections of the states", "program": "our DFT code", "known_error": "In our tests on 61 crystals, our DFT code and VASP agreed within 0.05 eV on a centre and 1 point on a share nine times in ten, but another choice of orbitals often changes a share by 10 to 60% of itself, and typically moves a centre by 0.1 eV, or by 0.3 for an early metal's d and 0.7 for a metal's p."}, "notes": ["Our DFT code projects the states on free atoms' orbitals, made orthogonal by Löwdin's method, and our own script averages over energy, so counts and shares are approximate.", "A shell's centre is the mean energy of the middle 80% of its filled states, over all its element's atoms, and its marks are the means around their 10% and 90% points. Its count includes its share of the bonds, so a formally empty shell has one too.", "In our tests against measurement (in arXiv:1505.05245 and arXiv:2007.11150), r²SCAN put the d states of Zn and Cd 1.6 to 3.2 eV too high.", "Energies are from the Fermi level, and states are counted down to −17 eV. A shell may have gaps between its marks, so its centre is a mean and needn't be a level. Weight in a distant band can pull a mark far out, and the centre too.", "Densities of states are of both spins, and are converged to about 5%, except beside narrow peaks and in dips. Those at the Fermi level are averaged over about 0.1 eV, so beside a steep edge they take in its tail.", "The rest of the states lies in shells that aren't named, such as most elements' outer s, or in no orbital, as between the atoms. Most metals' empty p shells aren't projected on, so their neighbours' counts and shares take in part of that weight.", "The remaining notes are on the crystal's structure and ground state.", "r²SCAN can give a metal moments that are too large, or that the real one lacks, and can choose the wrong order."], "caution": "The crystal's structure or ground state is in some doubt; see the notes after the results.", "values": {"filled_shells": {"V 3d": {"electrons_per_atom": 4.0, "centre_eV": -1.48, "lower_mark_eV": -3.3, "upper_mark_eV": -0.3}, "Zn 3d": {"electrons_per_atom": 9.9, "centre_eV": -7.29, "lower_mark_eV": -7.4, "upper_mark_eV": -7.2}, "Al 3p": {"electrons_per_atom": 2.7, "centre_eV": -2.75, "lower_mark_eV": -4.7, "upper_mark_eV": -0.9}}, "states_at_the_fermi_level_per_eV_per_atom": 0.95, "mean_states_per_eV_per_atom_in_ranges_from_the_fermi_level": {"−1.5 to 0 eV": 1.24, "−0.3 to 0 eV": 1.01, "0 to 0.3 eV": 0.94, "0 to 1.5 eV": 0.81}, "shares_at_the_fermi_level_percent": {"V 3d": 85, "Al 3p": 2, "Zn 3d": 1, "the rest": 12}, "states_at_the_fermi_level_per_eV_per_atom_of_its_element": {"V 3d": 1.09, "Zn 3d": 0.034, "Al 3p": 0.25}}, "structure": {"cell": {"a": 4.789, "b": 4.8, "c": 9.61}, "sites": [["V", "2m", 0, 0.2514, 0], ["V", "2n", 0, 0.2507, 0.5], ["V", "2s", 0.5, 0, 0.123], ["V", "2s", 0.5, 0, 0.3719], ["V", "4x", 0.25, 0.5, 0.2493], ["Zn", "1f", 0.5, 0.5, 0], ["Zn", "2q", 0, 0, 0.2497], ["Al", "1h", 0.5, 0.5, 0.5]], "relaxed_in": "r²SCAN", "starting_structure": "a calculated one from the Alexandria database"}, "ground_state": {"method": "r²SCAN", "program": "our DFT code", "energy_above_hull_meV_per_atom": 42, "magnetic_order": "antiferromagnetic"}, "notes_on_the_results": {"notes": ["Within 1.5 eV of the Fermi level the density of states, per eV and atom and averaged over about 0.1 eV, is highest (1.81) at −1.40 eV. It stays above half of that from −2.12 to −0.73 eV, which reaches beyond those 1.5 eV. Within 1.5 eV of the Fermi level it is lowest (0.65) at +0.85 eV.", "The remaining notes are on the crystal's structure and ground state.", "In its magnetic order, a distortion strains the crystal by up to 0.3% and shifts atoms by up to 0.08 Å, which is averaged out in the structure that is given."]}, "run_times": {"this_property": ["Our DFT code, r²SCAN single point with density of states (16 atoms, 256 k-points, 1,372-point k-mesh for the density of states, spin-polarised): 9.5 min on 16 vCPUs (AMD EPYC)."]}}